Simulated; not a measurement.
{"formula": "C9H12Cl2CuN4", "space_group": "P-1", "property": "orbital make-up of the electronic states", "method": {"name": "r²SCAN+rVV10, with Löwdin's projections of the states", "program": "our DFT code", "known_error": "In our tests on 61 crystals, our DFT code and VASP agreed within 0.05 eV on a centre and 1 point on a share nine times in ten, but another choice of orbitals often changes a share by 10 to 60% of itself, and typically moves a centre by 0.1 eV, or by 0.3 for an early metal's d and 0.7 for a metal's p."}, "notes": ["Our DFT code projects the states on free atoms' orbitals, made orthogonal by Löwdin's method, and our own script averages over energy, so counts and shares are approximate.", "A shell's centre is the mean energy of the middle 80% of its filled states, over all its element's atoms, and its marks are the means around their 10% and 90% points. Its count includes its share of the bonds, so a formally empty shell has one too.", "Energies are from the valence-band top, and states are counted down to −12 eV. A shell may have gaps between its marks, so its centre is a mean and needn't be a level. Weight in a distant band can pull a mark far out, and the centre too.", "The shares of the highest filled and the lowest empty state are means over any states that are degenerate with them. Those within 0.3 eV can differ, since a flatter band nearby can outweigh that state.", "The rest of the states lies in shells that aren't named, such as most elements' outer s, or in no orbital, as between the atoms. Most metals' empty p shells aren't projected on, so their neighbours' counts and shares take in part of that weight.", "The remaining notes are on the crystal's structure and ground state.", "r²SCAN binds monovalent Cu in halides too weakly against divalent Cu and the metal, by 0.3 to 0.5 eV for each Cu atom in our tests against measurement. So it makes the real CuCl, CuBr and CuI unstable, and halides with less Cu too stable.", "Without a U, the gap in r²SCAN+rVV10 of a compound with moments on an open d shell can be several times too narrow.", "r²SCAN+rVV10 can choose the wrong magnetic order, or give one to a crystal that really has none."], "caution": "Some of these results are doubtful; see the notes after them.", "values": {"filled_shells": {"Cu 3d": {"electrons_per_atom": 9.3, "centre_eV": -2.17, "lower_mark_eV": -4.0, "upper_mark_eV": -0.6}, "C 2p": {"electrons_per_atom": 2.8, "centre_eV": -4.95, "lower_mark_eV": -8.7, "upper_mark_eV": -1.3}, "N 2p": {"electrons_per_atom": 3.3, "centre_eV": -5.64, "lower_mark_eV": -10.4, "upper_mark_eV": -0.9}, "H 1s": {"electrons_per_atom": 0.6, "centre_eV": -5.34, "lower_mark_eV": -9.2, "upper_mark_eV": -3.3}, "Cl 3p": {"electrons_per_atom": 5.6, "centre_eV": -1.66, "lower_mark_eV": -3.3, "upper_mark_eV": -0.5}}, "shares_within_0.3_eV_of_the_valence_band_top_percent": {"Cl 3p": 41, "Cu 3d": 25, "N 2p": 17, "C 2p": 10, "H 1s": 1, "the rest": 6}, "shares_within_0.3_eV_of_the_conduction_band_bottom_percent": {"Cu 3d": 54, "Cl 3p": 24, "N 2p": 10, "C 2p": 4, "H 1s": 1, "the rest": 8}, "shares_of_the_highest_filled_state_percent": {"Cl 3p": 42, "Cu 3d": 23, "N 2p": 17, "C 2p": 11, "H 1s": 1, "the rest": 5}, "shares_of_the_lowest_empty_state_percent": {"Cu 3d": 54, "Cl 3p": 23, "N 2p": 10, "C 2p": 3, "H 1s": 1, "the rest": 9}, "other_spins_edge_below_the_valence_band_top_eV": 0.28, "other_spins_edge_above_the_conduction_band_bottom_eV": 1.88, "top_and_bottom_have_opposite_spins": true}, "structure": {"cell": {"a": 8.118, "b": 9.127, "c": 9.236, "alpha": 66.61, "beta": 64.41, "gamma": 78.57}, "sites": [["Cu", "2i", 0.1617, 0.3773, 0.1311], ["C", "2i", 0.0236, 0.951, 0.1985], ["C", "2i", 0.0592, 0.6789, 0.5187], ["C", "2i", 0.0918, 0.0709, 0.6197], ["C", "2i", 0.1997, 0.6244, 0.3949], ["C", "2i", 0.2431, 0.9845, 0.5463], ["C", "2i", 0.2687, 0.4868, 0.4909], ["C", "2i", 0.3054, 0.0633, 0.3676], ["C", "2i", 0.423, 0.3763, 0.4368], ["C", "2i", 0.4711, 0.0226, 0.2342], ["N", "2i", 0.0432, 0.584, 0.6765], ["N", "2i", 0.0672, 0.1944, 0.4867], ["N", "2i", 0.1689, 0.4656, 0.6578], ["N", "2i", 0.1962, 0.1912, 0.3314], ["H", "2i", -0.0143, 0.1499, 0.8333], ["H", "2i", -0.0211, 0.0604, 0.1177], ["H", "2i", 0.1673, 0.9623, 0.1678], ["H", "2i", 0.1992, 0.3914, 0.7614], ["H", "2i", 0.2467, 0.6729, 0.2572], ["H", "2i", 0.3011, 0.8776, 0.6155], ["H", "2i", 0.3742, 0.2606, 0.4665], ["H", "2i", 0.5117, 0.3546, 0.5052], ["H", "2i", 0.4484, 1.0706, 0.7049], ["H", "2i", 0.4378, 0.979, 0.1562], ["H", "2i", 0.5545, 0.1272, 0.1471], ["H", "2i", 0.4963, 0.5744, 0.7005], ["Cl", "2i", 0.1765, 0.6365, 0.9616], ["Cl", "2i", 0.3422, 0.2786, 0.9292]], "relaxed_in": "r²SCAN+rVV10", "starting_structure": "a measured one from the Crystallography Open Database"}, "ground_state": {"method": "r²SCAN+rVV10", "program": "our DFT code", "energy_above_hull_meV_per_atom": 232, "magnetic_order": "ferromagnetic", "kind_of_order_is_decided_in_this_method": false}, "notes_on_the_results": {"notes": ["What a shell has below the lowest energy that is counted, as in the 2s bands of N, O and F, is left out, so its count can be short. That limit may run through a band here, so the marks and centres of N 2p may depend on it.", "The remaining notes are on the crystal's structure and ground state.", "Its volume ends 7% smaller than in the measured structure from which it began. The calculation leaves out thermal and zero-point expansion.", "The magnetic order is undecided, since the lowest states are too close to rank with confidence.", "The gap depends on the order: in r²SCAN+rVV10 and on the same k-points, another state, with opposed spins and no net moment, has a gap that is 0.05 eV wider."]}, "run_times": {"this_property": ["Our DFT code, r²SCAN+rVV10 single point with density of states (56 atoms, 48 k-points, 392-point k-mesh for the density of states, spin-polarised): 16 min on 16 vCPUs (Intel Xeon)."]}}